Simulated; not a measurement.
{"title": "The residual resistivity of amorphous Mo72Si18N10", "composition, at.%": {"Mo": 72.1, "Si": 17.9, "N": 10.0}, "series": ["The residual resistivity of amorphous Mo–Si–N with Mo:Si about 4:1", "The residual resistivity of amorphous Mo–Si–N with about 10 at.% N"], "method": "The Kubo–Greenwood formula, summed by our own script on the levels and velocities of plane-wave PAW DFT in VASP 6.6.1, in r²SCAN, PBEsol and LDA, all on structures that PBEsol relaxed at 520 eV on 2×2×2 k-points. Each method has one self-consistent run on each cell, on 8 other inequivalent k-points, at 400 eV, with a Gaussian smearing of 0.1 eV and the PBE PAW datasets N, Si and Mo. The runs have no spin, and no moments were tried. A periodic cell conducts perfectly by itself, so each one's conductivity, as a mean over directions, was summed with an added scattering rate η of 0.1 to 0.5 eV (a Lorentzian's half width), and fitted to 1/(ρ + aη) + cη. The result is the cells' mean ρ, and the extrapolation is our own. The atoms are at rest, so it leaves out phonons, as well as grain boundaries, surfaces, spin–orbit coupling and localisation beyond the cell.", "structures found by": "Three glasses of 140 atoms in a cube were quenched on the learned potential PET-MAD-XS, which has no spin, with every mass set to 40 u. Each random packing was held at 4200 K for 4 ps, cooled to 1260 K at a fixed volume, in 20 ps, and then further at zero pressure. The learned potential PET-MAD relaxed its atoms, and PBEsol then relaxed those and its volume. That is a far faster quench than any real one, and a deposited film may be less dense, differently ordered, partly crystalline or of several phases.", "our tests": "We haven't tested the size of the glass's cell, or the speed of its quench.", "lab check": "This method missed its lab check on glasses. r²SCAN (or PBEsol, for one with moments) was off by a factor of 1.5 on average, where our limit for passing is 1.35, against the measured resistivities of 14 amorphous alloys of transition metals with Si, Al or N. It was too low for 12 of them, and sevenfold too low for the richest in Si. It also put two of Ti with Si in the wrong order, among three pairs that differ only in composition. All were of two elements, only one had N, and none had Cu, Ru, Rh, Ir, B, C, O or two transition metals.", "doubts": ["Some of these results are doubtful; see the notes after them."], "results": {"r²SCAN": {"the residual resistivity, in µΩ·cm": 142, "the same from each cell alone, µΩ·cm": [144, 132, 151], "the same from η of 0.2 to 0.6 eV, µΩ·cm": 142, "states at the Fermi level, per eV and atom": 0.63}, "PBEsol": {"the residual resistivity, in µΩ·cm": 137, "the same from each cell alone, µΩ·cm": [139, 128, 143], "the same from η of 0.2 to 0.6 eV, µΩ·cm": 136, "states at the Fermi level, per eV and atom": 0.68}, "LDA": {"the residual resistivity, in µΩ·cm": 136, "the same from each cell alone, µΩ·cm": [138, 127, 142], "the same from η of 0.2 to 0.6 eV, µΩ·cm": 135, "states at the Fermi level, per eV and atom": 0.68}}, "the methods' range, as % of their mean": 4, "each element's rough share of the states at the Fermi level within the atoms' spheres, in r²SCAN, %": {"Mo": 97, "Si": 2, "N": 1}, "the relaxed cells, in PBEsol": {"density, g/cm³": 8.89, "shortest and typical distance from an atom of the first element to the nearest of the second, Å": {"N–N": [2.64, 3.37], "N–Si": [2.74, 3.18], "N–Mo": [1.95, 2.03], "Si–Si": [2.38, 2.84], "Si–Mo": [2.34, 2.46], "Mo–Mo": [2.39, 2.6]}}, "the first cell": {"vectors, Å": [[12.564, 0.0, 0.0], [0.0, 12.564, 0.0], [0.0, 0.0, 12.564]], "atoms, Å": [["N", 7.91, 1.08, 11.51], ["N", 10.43, 10.2, 5.76], ["N", 4.25, 2.23, 8.99], ["N", 5.18, 7.58, 8.48], ["N", 6.83, 9.8, 2.47], ["N", 4.3, 6.11, 11.61], ["N", 2.44, 4.18, 7.98], ["N", 9.34, 11.48, 9.67], ["N", 0.07, 9.45, 4.29], ["N", 8.06, 6.15, 11.57], ["N", 10.18, 11.44, 1.35], ["N", 12.12, 2.27, 6.63], ["N", 1.91, 3.37, 12.15], ["N", 9.72, 3.74, 3.86], ["Si", 11.21, 4.82, 9.6], ["Si", 8.51, 1.06, 5.54], ["Si", 3.79, 0.23, 6.47], ["Si", 0.14, 12.16, 7.95], ["Si", 7.07, 11.56, 4.55], ["Si", 10.49, 7.57, 11.48], ["Si", 5.11, 1.81, 2.55], ["Si", 3.63, 7.79, 5.36], ["Si", 3.6, 12.03, 10.82], ["Si", 3.42, 5.03, 5.2], ["Si", 3.02, 10.2, 5.05], ["Si", 0.06, 9.38, 1.06], ["Si", 9.99, 8.44, 2.63], ["Si", 2.44, 1.74, 2.1], ["Si", 0.43, 7.37, 7.78], ["Si", 3.59, 8.34, 1.87], ["Si", 7.23, 4.64, 6.75], ["Si", 12.02, 1.29, 11.3], ["Si", 4.69, 10.36, 12.29], ["Si", 6.66, 6.28, 1.82], ["Si", 9.13, 8.87, 8.14], ["Si", 11.13, 4.31, 0.77], ["Si", 12.19, 0.15, 4.23], ["Si", 3.47, 11.03, 2.2], ["Si", 6.3, 8.12, 5.37], ["Mo", 6.0, 1.21, 5.7], ["Mo", 3.53, 4.03, 2.9], ["Mo", 12.11, 5.96, 5.89], ["Mo", 9.88, 11.84, 4.8], ["Mo", 7.54, 11.73, 7.09], ["Mo", 4.07, 0.26, 0.64], ["Mo", 0.92, 5.08, 8.95], ["Mo", 8.41, 0.69, 9.48], ["Mo", 12.27, 2.07, 1.16], ["Mo", 7.64, 0.89, 3.0], ["Mo", 7.52, 9.86, 12.0], ["Mo", 7.6, 10.54, 9.45], ["Mo", 12.4, 10.86, 5.79], ["Mo", 11.37, 4.79, 3.27], ["Mo", 10.12, 9.64, 0.36], ["Mo", 8.99, 5.55, 2.58], ["Mo", 2.12, 12.34, 4.16], ["Mo", 3.59, 8.64, 7.72], ["Mo", 4.75, 1.76, 10.9], ["Mo", 10.16, 11.04, 7.64], ["Mo", 11.14, 3.86, 7.36], ["Mo", 2.27, 10.96, 7.29], ["Mo", 3.76, 3.12, 0.45], ["Mo", 11.07, 12.38, 9.76], ["Mo", 8.72, 10.69, 2.7], ["Mo", 7.21, 5.85, 4.5], ["Mo", 9.85, 7.07, 4.73], ["Mo", 2.41, 5.34, 11.61], ["Mo", 10.31, 2.54, 9.68], ["Mo", 6.65, 1.89, 0.41], ["Mo", 5.55, 8.95, 10.27], ["Mo", 4.96, 6.57, 3.66], ["Mo", 2.06, 10.68, 12.55], ["Mo", 4.13, 5.88, 1.13], ["Mo", 5.21, 6.27, 6.74], ["Mo", 0.36, 2.01, 8.88], ["Mo", 7.57, 4.46, 0.2], ["Mo", 7.62, 8.13, 3.27], ["Mo", 8.42, 9.63, 5.65], ["Mo", 8.27, 2.46, 7.55], ["Mo", 8.53, 12.34, 0.5], ["Mo", 3.95, 6.37, 9.57], ["Mo", 6.56, 6.08, 9.06], ["Mo", 1.6, 7.56, 9.95], ["Mo", 5.9, 0.96, 8.49], ["Mo", 6.3, 12.13, 11.25], ["Mo", 12.46, 6.13, 11.51], ["Mo", 1.69, 9.54, 3.02], ["Mo", 12.56, 9.16, 11.13], ["Mo", 1.24, 1.02, 6.28], ["Mo", 9.68, 2.22, 12.14], ["Mo", 1.26, 8.5, 5.74], ["Mo", 1.15, 3.6, 6.52], ["Mo", 5.08, 9.56, 3.59], ["Mo", 0.96, 12.21, 1.87], ["Mo", 10.87, 7.18, 9.06], ["Mo", 3.67, 2.8, 7.1], ["Mo", 12.31, 7.51, 3.6], ["Mo", 11.56, 10.56, 2.92], ["Mo", 10.58, 1.04, 7.24], ["Mo", 1.89, 1.19, 11.87], ["Mo", 5.45, 3.77, 5.18], ["Mo", 8.28, 7.63, 10.15], ["Mo", 8.85, 4.87, 8.65], ["Mo", 8.35, 6.9, 6.94], ["Mo", 11.02, 8.42, 6.53], ["Mo", 2.33, 6.72, 3.35], ["Mo", 10.75, 2.25, 4.81], ["Mo", 6.3, 3.95, 2.47], ["Mo", 6.54, 8.89, 7.71], ["Mo", 4.93, 11.18, 8.66], ["Mo", 1.49, 7.39, 0.81], ["Mo", 5.24, 10.54, 6.15], ["Mo", 5.86, 3.64, 8.63], ["Mo", 2.75, 0.76, 8.82], ["Mo", 2.75, 9.79, 9.94], ["Mo", 2.72, 3.33, 9.98], ["Mo", 11.83, 11.75, 0.02], ["Mo", 0.04, 9.7, 8.55], ["Mo", 10.6, 0.62, 2.31], ["Mo", 2.42, 6.14, 7.12], ["Mo", 9.6, 4.76, 5.65], ["Mo", 7.54, 2.95, 10.41], ["Mo", 1.16, 4.63, 1.31], ["Mo", 3.25, 2.22, 4.67], ["Mo", 9.67, 4.97, 11.42], ["Mo", 8.59, 7.38, 0.59], ["Mo", 11.35, 6.85, 1.15], ["Mo", 1.05, 11.76, 10.25], ["Mo", 1.12, 4.8, 4.22], ["Mo", 7.79, 3.15, 4.47], ["Mo", 6.2, 6.81, 11.79], ["Mo", 0.54, 2.34, 3.55], ["Mo", 5.9, 8.57, 1.07], ["Mo", 6.2, 11.5, 1.55], ["Mo", 10.15, 9.78, 10.36], ["Mo", 3.58, 8.06, 11.86], ["Mo", 4.7, 12.39, 3.9], ["Mo", 0.07, 3.6, 11.3], ["Mo", 5.32, 4.28, 11.34], ["Mo", 9.22, 2.81, 2.05]]}, "notes_on_the_results": {"doubts": ["Its Si atoms have on average 0.0 N within 2.2 Å. So fast a quench keeps much of the melt's chemical order, and a real film may have more such bonds, and another resistivity."]}, "run_times": ["melting and quenching, on the learned potential PET-MAD-XS, 3 runs (140 atoms): 1,214 to 1,221 s each on 4 vCPUs (AMD EPYC).", "relaxations with the learned potential PET-MAD, and not DFT, 3 runs (140 atoms): 37 to 44 s each on 4 vCPUs (AMD EPYC).", "PBEsol relaxation, in VASP, 5 runs (140 atoms): 222 to 2,908 s each on 32 vCPUs (AMD EPYC, Intel Xeon).", "r²SCAN single point with optical matrix elements, in VASP, 3 runs (140 atoms): 912 to 5,130 s each on 32 vCPUs (AMD EPYC, Intel Xeon).", "PBEsol single point with optical matrix elements, in VASP, 3 runs (140 atoms): 561 to 973 s each on 32 vCPUs (AMD EPYC).", "LDA single point with optical matrix elements, in VASP, 3 runs (140 atoms): 665 to 974 s each on 32 vCPUs (AMD EPYC, Intel Xeon)."]}